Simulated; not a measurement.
{"formula": "Cs4Sr3F10", "space_group": "I4/mmm", "property": "effective masses", "method": {"name": "r²SCAN without spin–orbit coupling or phonons, as the bare bands' conductivity masses, averaged over each edge's carriers at 300 K", "program": "The DFT code and BoltzTraP2 26.3.1", "known_error": "We have no test on bands as narrow as its holes', whose masses depend strongly on the functional, and whose real carriers often hop as small polarons, while in our tests the electrons' masses of 12 semiconductors were 8% off HSE06's."}, "notes": ["A carrier's mass is the harmonic mean over directions.", "The distance to the next band is the least at one k-point, among the states within 0.1 eV of the edge.", "A density-of-states mass gives the effective density of states at 300 K, and can lie under the conductivity mass where a band isn't parabolic.", "Values are capped at 50 mₑ. A heavier mass is only rough, and the interpolation's noise can make it far too light.", "Coordinates of k are in the reciprocal axes of the conventional cell.", "The remaining notes are on the crystal's structure and ground state.", "The gap of a halide in r²SCAN is typically 25 to 35% too narrow, by our tests."], "caution": "Some of these results are doubtful; see the notes after them.", "values": {"electron_mass_mₑ": 0.56, "electron_masses_by_direction_mₑ": {"in the ab plane": 0.48, "along c": 0.81}, "electron_density_of_states_mass_mₑ": 0.54, "effective_density_of_conduction_states_at_300_K_per_cm3": 1e+19, "conduction_bottom_at": "Γ", "distance_to_the_next_conduction_band_eV": 0.42, "hole_mass_mₑ": "over 50", "hole_masses_by_direction_mₑ": {"in the ab plane": 42, "along c": "over 50"}, "hole_density_of_states_mass_mₑ": 36, "effective_density_of_valence_states_at_300_K_per_cm3": 5.3e+21, "valence_top_at": "zone-boundary point k = (0.5, 0, 0.5)", "distance_to_the_next_valence_band_eV": 0.01}, "structure": {"cell": {"a": 4.755, "c": 33.904}, "sites": [["Cs", "4e", 0, 0, 0.2955], ["Cs", "4e", 0, 0, 0.4304], ["Sr", "2a", 0, 0, 0], ["Sr", "4e", 0, 0, 0.1409], ["F", "4c", 0, 0.5, 0], ["F", "4e", 0, 0, 0.0703], ["F", "4e", 0, 0, 0.2113], ["F", "8g", 0, 0.5, 0.1395]], "relaxed_in": "r²SCAN", "starting_structure": "a calculated one from the Alexandria database"}, "ground_state": {"method": "r²SCAN", "program": "dft", "energy_above_hull_meV_per_atom": 18, "magnetic_order": "none"}, "notes_on_the_results": {"notes": ["Holes, whose edge lies at the zone-boundary point k = (0.5, 0, 0.5): 42.4 mₑ in the ab plane and 140 along c, with a harmonic mean of 55. Their density-of-states mass, with all bands and valleys, is 35.6 mₑ. At the edge's own wavevector, the next band lies 0.07 eV lower. Among the states within 0.1 eV of the edge, that vertical distance falls to about 0.01 eV.", "HSE06 puts the valence top at zone-boundary point k = (0.5, 0.5, 0), so the holes' masses may differ from these."]}, "run_times": {"this_property": ["r²SCAN single point with band energies, 2 runs (17 atoms, 25 k-points): 16 s (bands at 22 k-points) and 18 s (bands at 1 k-point) on 4 vCPUs (Intel Xeon).", "r²SCAN single point with band energies, 4 runs (17 atoms, 25 k-points): from 5 s (bands at 55 k-points) to 26 s (bands at 320 k-points) on 16 vCPUs, summing to 62 s.", "BoltzTraP2, band interpolation and Boltzmann transport (17 atoms, 15 bands, 159 irreducible k-points): 4 s on 4 vCPUs (Intel Xeon).", "Together these used 19 vCPU-minutes."]}}